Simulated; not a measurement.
{"formula": "Y8AsTe4Se3", "space_group": "R-3m", "property": "orbital make-up of the electronic states", "method": {"name": "r²SCAN+rVV10, with Löwdin's projections of the states", "program": "our DFT code", "known_error": "In our tests on 61 crystals, our DFT code and VASP agreed within 0.05 eV on a centre and 1 point on a share nine times in ten, but another choice of orbitals often changes a share by 10 to 60% of itself, and typically moves a centre by 0.1 eV, or by 0.3 for an early metal's d and 0.7 for a metal's p."}, "notes": ["Our DFT code projects the states on free atoms' orbitals, made orthogonal by Löwdin's method, and our own script averages over energy, so counts and shares are approximate.", "A shell's centre is the mean energy of the middle 80% of its filled states, over all its element's atoms, and its marks are the means around their 10% and 90% points. Its count includes its share of the bonds, so a formally empty shell has one too.", "Energies are from the Fermi level, and states are counted down to −17 eV. A shell may have gaps between its marks, so its centre is a mean and needn't be a level. Weight in a distant band can pull a mark far out, and the centre too.", "Densities of states are of both spins, and are converged to about 5%, except beside narrow peaks and in dips. Those at the Fermi level are averaged over about 0.1 eV, so beside a steep edge they take in its tail.", "The rest of the states lies in shells that aren't named, such as most elements' outer s, or in no orbital, as between the atoms. Most metals' empty p shells aren't projected on, so their neighbours' counts and shares take in part of that weight.", "The d shell of Y is wide enough to take in part of the neighbours' states, so its weight in the filled states and at the Fermi level can be too high.", "These states are calculated without spin–orbit coupling, which would split Se 4p and Te 5p."], "values": {"filled_shells": {"Y 4d": {"electrons_per_atom": 2.2, "centre_eV": null, "lower_mark_eV": null, "upper_mark_eV": -0.4}, "As 4s": {"electrons_per_atom": 1.5, "centre_eV": -11.71, "lower_mark_eV": -11.8, "upper_mark_eV": -11.4}, "As 4p": {"electrons_per_atom": 3.9, "centre_eV": -3.63, "lower_mark_eV": -4.9, "upper_mark_eV": -2.9}, "Te 5s": {"electrons_per_atom": 1.6, "centre_eV": -12.67, "lower_mark_eV": -13.0, "upper_mark_eV": -12.2}, "Te 5p": {"electrons_per_atom": 4.6, "centre_eV": -4.26, "lower_mark_eV": -5.7, "upper_mark_eV": -3.1}, "Se 4p": {"electrons_per_atom": 4.5, "centre_eV": -5.35, "lower_mark_eV": -6.2, "upper_mark_eV": -4.2}}, "states_at_the_fermi_level_per_eV_per_atom": 0.36, "mean_states_per_eV_per_atom_in_ranges_from_the_fermi_level": {"−1.5 to 0 eV": 0.28, "−0.3 to 0 eV": 0.38, "0 to 0.3 eV": 0.37, "0 to 1.5 eV": 0.64}, "shares_at_the_fermi_level_percent": {"Y 4d": 85, "Te 5p": 5, "Se 4p": 2, "As 4p": 1, "the rest": 6}, "states_at_the_fermi_level_per_eV_per_atom_of_its_element": {"Y 4d": 0.61, "As 4s": 0.006, "As 4p": 0.047, "Te 5s": 0.004, "Te 5p": 0.073, "Se 4p": 0.04}}, "structure": {"cell": {"a": 8.359, "c": 20.937}, "sites": [["Y", "6c", 0, 0, 0.2614], ["Y", "18h", 0.1642, 0.8358, 0.0717], ["As", "3a", 0, 0, 0], ["Te", "3b", 0, 0, 0.5], ["Te", "9d", 0.5, 0, 0.5], ["Se", "9e", 0.5, 0, 0]], "relaxed_in": "r²SCAN+rVV10", "starting_structure": "a calculated one from the Alexandria database"}, "ground_state": {"method": "r²SCAN+rVV10", "program": "our DFT code", "energy_above_hull_meV_per_atom": 27, "magnetic_order": "none"}, "notes_on_the_results": {"notes": ["Part of Y 4d lies far down, among the s bands, which pull its lower mark down to −9.6 eV, and can pull its centre too, which comes out at −3.47 eV, so neither is given as a value.", "Within 1.5 eV of the Fermi level the density of states, per eV and atom and averaged over about 0.1 eV, is highest (1.04) at the upper end of that range. Within 1.5 eV of the Fermi level it is lowest (0.088) at the lower end of that range."]}, "run_times": {"this_property": ["Our DFT code, r²SCAN+rVV10 single point with density of states (16 atoms, 5×5×5 k-mesh, 10×10×10 k-mesh for the density of states): 40 s on 16 vCPUs (AMD EPYC)."]}}